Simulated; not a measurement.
{"formula": "Gd2GeO5", "space_group": "Pnma", "property": "lattice thermal conductivity", "of": {"temperature_K": 300}, "method": {"name": "the phonons' Boltzmann equation with three-phonon, four-phonon and isotope scattering but none by spins, and wave-like tunnelling between branches, on forces from r²SCAN", "program": "The DFT code, phono3py 4.13 and FourPhonon 1.3, with our own scripts for the force constants", "known_error": "In our test of r²SCAN near 300 K on 44 crystals that are bonded in three dimensions, it lay typically 13% above single crystals' measured values and 50% above polycrystals', and one in ten was off by a factor of 2. None of those was a metal or a magnet, or held hydrogen."}, "notes": ["The crystal is taken as perfectly ordered, and any mixing of its elements on one kind of site, as in a solid solution, would usually lower the conductivity, and greatly if their masses differ widely.", "The conductivity is a mean over directions, for the perfect lattice as it is at 0 K, whether or not that survives to this temperature.", "The force constants were fitted to the forces in 46 randomly displaced supercells, with Born charges found by perturbation theory with PBEsol, on the crystal as relaxed in that.", "The strongest bonds set the cubic forces' share, which says little of a loosely held atom.", "The carriers' medians are weighted by the heat that each mode carries, and that of the free path needn't be the product of the other two. These medians follow whichever modes still carry the heat, so more scattering can raise them.", "Branches are counted from the lowest at each wavevector.", "The phonons' mesh has 165 wavevectors, and a listed mode's share of the heat is that of all its equivalent wavevectors together. The modes nearest Γ also stand for the longer waves that the mesh misses, so their shares, and those of the lowest frequencies, depend on the mesh.", "Tunnelling between branches is in the conductivity, and is left out of the shares of the heat and of the medians.", "The grains' walls are taken to scatter every phonon. The values by axis within one grain have the bulk crystal's tunnelling.", "An element's sites are numbered in the order in which the structure lists them.", "The heat capacity and the diffusivity too are the vibrations' alone.", "Wavevectors q are in the reciprocal axes of the conventional cell.", "The remaining notes are on the crystal's structure and ground state.", "The gap in r²SCAN is typically 20 to 30% too narrow, by our tests.", "r²SCAN can choose the wrong magnetic order, or give one to a crystal that really has none."], "caution": "The crystal's structure or ground state is in some doubt; see the notes after the results.", "values": {"conductivity_W_per_m_K": 6.4, "conductivity_by_axis_W_per_m_K": {"a": 5.5, "b": 8.8, "c": 4.9}, "isotopically_pure_conductivity_W_per_m_K": 6.5, "conductivity_in_100_nm_grains_W_per_m_K": 3.5, "conductivity_by_axis_within_one_100_nm_grain_W_per_m_K": {"a": 2.8, "b": 5.3, "c": 2.5}, "frequency_below_which_heat_is_carried_in_100_nm_grains_cm-1": {"50%": 66, "90%": 216}, "percent_of_heat_by_the_lowest_three_branches_in_100_nm_grains": 51, "lattice_thermal_diffusivity_mm2_per_s": 2.7, "isochoric_heat_capacity_MJ_per_m3_K": 2.39, "heat_carriers": {"median_free_path_nm": 78, "median_speed_km_per_s": 2.9, "median_lifetime_ps": 24, "percent_of_heat_capacity_that_carries_half_the_heat": 0.37}, "frequency_below_which_heat_is_carried_cm-1": {"50%": 45, "90%": 127}, "percent_of_heat_by_frequency_cm-1": {"0 to 25": 5, "25 to 50": 49, "50 to 75": 22, "75 to 100": 10, "100 to 125": 4, "125 to 150": 2, "150 to 175": 2, "175 to 200": 1, "200 to 225": 1, "225 to 250": 1, "over 250": 4}, "percent_of_heat_by_branch": {"1": 21, "2": 35, "3": 16, "4": 4, "5": 3, "6": 1, "7 to 96": 21}, "modes_that_carry_the_most_heat": [{"branch": 2, "at": "q = (0, 1/11, 0)", "equivalent_wavevectors": 2, "frequency_cm-1": 29, "speed_km_per_s": 3.5, "lifetime_ps": 170, "percent_of_heat": 7.0}, {"branch": 2, "at": "q = (0, 0, 1/3)", "equivalent_wavevectors": 2, "frequency_cm-1": 34, "speed_km_per_s": 3.2, "lifetime_ps": 120, "percent_of_heat": 5.7}, {"branch": 3, "at": "q = (1/5, 0, 0)", "equivalent_wavevectors": 2, "frequency_cm-1": 35, "speed_km_per_s": 5.2, "lifetime_ps": 82, "percent_of_heat": 5.6}, {"branch": 2, "at": "q = (1/5, 1/11, 0)", "equivalent_wavevectors": 4, "frequency_cm-1": 34, "speed_km_per_s": 3.2, "lifetime_ps": 78, "percent_of_heat": 4.5}, {"branch": 2, "at": "q = (1/5, 0, 1/3)", "equivalent_wavevectors": 4, "frequency_cm-1": 40, "speed_km_per_s": 3.1, "lifetime_ps": 61, "percent_of_heat": 4.2}, {"branch": 1, "at": "q = (0, 1/11, 0)", "equivalent_wavevectors": 2, "frequency_cm-1": 28, "speed_km_per_s": 3.4, "lifetime_ps": 71, "percent_of_heat": 2.9}, {"branch": 2, "at": "q = (1/5, 0, 0)", "equivalent_wavevectors": 2, "frequency_cm-1": 22, "speed_km_per_s": 3.5, "lifetime_ps": 98, "percent_of_heat": 2.9}, {"branch": 3, "at": "q = (1/5, 1/11, 0)", "equivalent_wavevectors": 4, "frequency_cm-1": 59, "speed_km_per_s": 5.3, "lifetime_ps": 17, "percent_of_heat": 2.7}], "heat_capacity_weighted_anharmonic_linewidth_percent_of_frequency": 2.5, "cubic_forces_at_classical_thermal_displacements_percent_of_harmonic": 15, "four_phonon_percent_of_heat_carrying_phonons_scattering": 4, "tunnelling_percent_of_conductivity": 7}, "structure": {"cell": {"a": 10.435, "b": 3.758, "c": 11.086}, "sites": [["Gd", "4c", 0.1028, 0.25, 0.2181], ["Gd", "4c", 0.1368, 0.25, 0.5555], ["Ge", "4c", 0.1816, 0.25, 0.8754], ["O", "4c", 0.0186, 0.25, 0.841], ["O", "4c", 0.2232, 0.25, 0.033], ["O", "4c", 0.2652, 0.25, 0.7313], ["O", "4c", 0.268, 0.25, 0.3779], ["O", "4c", 0.4905, 0.25, 0.104]], "relaxed_in": "r²SCAN", "starting_structure": "a guess, made by putting other elements into another crystal's structure, and relaxing or resizing it with learned potentials"}, "ground_state": {"method": "r²SCAN", "program": "dft", "energy_above_hull_meV_per_atom": 7, "magnetic_order": "ferrimagnetic", "kind_of_order_is_decided_in_this_method": false}, "notes_on_the_results": {"notes": ["The forces are those of the ferrimagnetic state that was calculated, at 0 K. Its spins then have less symmetry than the crystal, so the fit averages the force constants over their domains, and misses the harmonic forces by 0.2%. Heat that the spins carry is left out, and so is their scattering of phonons. That scattering would lower the lattice's part, above all where the spins are disordered. In our test at 300 K, MnF₂, MnO and MnTe, and NiO and Fe₂O₃ with a U, came out at 0.7 to 1.4 times their measured conductivities, but Cr₂O₃ at 3.4 times.", "The conductivity would be 4% higher without four-phonon scattering, and unchanged in the relaxation-time approximation.", "Our own correction for the longest sound waves, which phono3py's mesh samples poorly, gives 19% of the conductivity.", "Tunnelling isn't calculated again for the mean values without four-phonon scattering, with one isotope of each element and in grains, but is held at 0.46 W/(m K).", "By the fitted force constants, the lowest optical mode at Γ is 70 cm⁻¹, with 74% of its kinetic energy on Gd (38% on Gd1 and 36% on Gd2) and 18% on O (11% on O1); and the lowest mode of the waves that double the cell, at q = (0, 0, 1/2), is 44 cm⁻¹, moving the atoms mostly along a, with 68% of its kinetic energy on Gd (37% on Gd1 and 31% on Gd2), 16% on O and 16% on Ge.", "A separate calculation of its harmonic spectrum, by frozen waves, found no imaginary mode at its own wavevectors.", "The remaining notes are on the crystal's structure and ground state.", "The crystal lies 7 meV per atom above another structure of this formula, one from the Materials Project in space group P2_1/c.", "The magnetic order is undecided, since the lowest states are too close to rank with confidence.", "The gap depends on the order: in r²SCAN and on the same k-points, another state, with opposed spins and no net moment, has a gap that is 0.06 eV wider."]}, "run_times": {"this_property": ["Drawing of randomly displaced supercells: 3 s on 4 vCPUs (Intel Xeon).", "r²SCAN single point, 50 runs (spin-polarised): from 33 s (160 atoms, 1 k-point) to 4.7 min (160 atoms, 2×2×2 k-mesh) on 16 vCPUs, summing to 68 min.", "PBEsol single point (32 atoms, 24 k-points, spin-polarised): 65 s on 4 vCPUs (AMD EPYC).", "PBEsol single point (32 atoms, 90 k-points, spin-polarised): 63 s on 16 vCPUs (AMD EPYC).", "PBEsol relaxation (32 atoms, 24 k-points, spin-polarised, 5 steps): 36 s on 16 vCPUs (AMD EPYC).", "PBEsol single point with band energies, 2 runs (32 atoms, 90 k-points, spin-polarised): 1.7 min (bands at 41 k-points) and 3.8 min (bands at 56 k-points) on 16 vCPUs.", "PBEsol DFPT permittivity and Born charges with their ground state (32 atoms, 24 k-points, 36-point k-mesh for the field's response in a reduced basis, spin-polarised): 9.4 min on 16 vCPUs (AMD EPYC).", "phono3py and FourPhonon, phonon Boltzmann transport with three-phonon scattering and randomly sampled four-phonon processes, after a fit of force constants to given forces (32 atoms, 165 three-phonon q-points): 9.8 min on 16 vCPUs (AMD EPYC).", "Together these used 25 vCPU-hours."]}}